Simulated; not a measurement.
{"material": "amorphous SiO₂/largely crystalline HfO₂ with an oxide layer of 75% Ti and 25% Bi", "family": "dipole layers between amorphous silica and largely crystalline hafnia", "design": {"dopant": "Ti", "codopant": "Bi", "share": 25}, "added_cations_1e14_per_cm2": {"Bi": 1.81, "Ti": 5.44}, "method": "Learned potentials made this structure. NEP89 quenched the two films, and PET-MAD relaxed them, and then, with every mass set to 25 u, melted the middle of the stack at 5000 K, held it at 3200 K for 4.5 ps, cooled it to 1400 K in 9 ps and then to 100 K, and relaxed it. r²SCAN at 500 eV (PAW, Γ point, dipole correction) then relaxed it for up to 12 steps, towards 0.12 eV/Å. Atoms tagged 0 stayed where the potentials put them, and those tagged 2 moved as one body. The undoped stacks' and crystalline oxides' values were calculated beforehand in the DFT code, with the same PAW files. A threshold shift is the vacuum step of a blank, which is the same stack with a layer of HfO₂, less this stack's.", "check_against_measurements": "This method missed its check: for six elements, differences between mean shifts were 0.32 V off, where 0.25 was allowed and predicting no change gives 0.44. That supports a large change's direction, and not its size. The other quantities are unchecked. No measured shift was compared for Bi. Measured with Ti alone, in other stacks: about +0.25 V for 1 nm of its oxide (Maeng et al., Applied Physics Letters 96, 082905, 2010).", "limits": "There is no silicon channel, gate metal or fixed charge, and the layer was put at the interface by hand. The potentials have no explicit long-range electrostatics. PET-MAD's energies favour large dipoles more than r²SCAN's do, so it probably exaggerates differences between layers. The slab's free faces can set its gap. The melt's height is fixed by an assumed volume for each oxide, which the added thickness mostly repeats.", "note": "This is one small glass. Its step scatters from glass to glass by 0.6 to 1.2 V, depending on the layer, so only the mean of many is a prediction. A state's shares are as the DFT code divides it among the atoms, and another division would give other shares.", "zero_of_the_shifts": "The blank only adds HfO₂ to HfO₂, which should shift nothing, yet its vacuum step lies 0.26 ± 0.05 V from that of the stack with no layer, for an unknown cause. So the zero of these shifts is unsure by about that much, and those from the blank were mostly more negative than the measured ones.", "threshold_shift_of_all_cells_V": {"mean": -0.28, "standard_error": 0.057, "cells": 126, "mean_from_the_stack_with_no_layer": -0.018}, "r2SCAN": {"vacuum_step_hafnia_less_silica_eV": -1.423, "slab_gap_eV": 3.269, "highest_filled_state_shares": {"Si": 0.0, "O": 0.94, "Hf": 0.05, "Ti": 0.0, "Bi": 0.0}, "lowest_empty_state_shares": {"Si": 0.0, "O": 0.27, "Hf": 0.08, "Ti": 0.52, "Bi": 0.12}, "threshold_shift_V": -0.117, "largest_force_left_eV_per_angstrom": 0.094, "dopants": {"Bi": {"effective_coordination_number": 3.95, "oxygen_bond_angstrom": 2.227, "share_of_its_oxygens_on_Si": 0.12, "share_of_its_oxygens_on_Hf": 0.75}, "Ti": {"effective_coordination_number": 4.65, "oxygen_bond_angstrom": 1.899, "share_of_its_oxygens_on_Si": 0.08, "share_of_its_oxygens_on_Hf": 0.83}}, "Si_O_Si_bridges": 45, "oxygens_on_one_Si": 6, "O_O_bonds": 0}, "structure_from_the_learned_potentials": {"cell_angstrom": [10.5, 10.5, 30.0], "elements": "Si O Si O O O O Si Si Si O Si Si O O O O O Si O O O Si Si O O Si O O Si Si O Si O O O O O Si O O Si O O O O O Si Si O O O O Si Si O O O O O O Si Si O O O O Si O Si O O O Hf Hf O Hf Hf O Hf Hf O O O O O O O O O Hf Hf Hf O O O O O O O Hf Hf Hf Hf O O O O Hf O O O Hf O O Hf O O O O O Hf O O O O O Hf O O O O Hf O Hf Hf Hf Hf O O O O O Hf Ti O O Bi O Ti O O O O O Ti O Ti O Ti O O Bi O Ti O O", "tags": "11111001000011011001110101010110000100111000010100101100000111001011101122211121121121111122211112121112121211111212221211212212111211111211122111111111111111111111111", "positions_angstrom": [[6.356, 6.944, 9.924], [0.314, 9.592, 12.381], [1.581, 4.357, 10.901], [3.151, 0.528, 15.096], [7.22, 0.459, 10.069], [4.228, 0.771, 6.32], [3.615, 0.023, 8.674], [0.343, 6.984, 10.373], [8.544, 1.323, 6.436], [1.654, 8.799, 6.94], [7.317, 7.693, 6.417], [6.32, 3.353, 6.472], [6.594, 5.674, 12.799], [7.413, 3.352, 10.318], [10.498, 6.438, 8.861], [6.781, 6.246, 11.308], [9.531, 7.773, 10.919], [3.289, 8.769, 6.771], [4.272, 9.977, 7.289], [6.579, 8.51, 10.175], [10.339, 4.047, 14.094], [2.962, 9.509, 12.604], [1.027, 1.058, 6.151], [6.0, 3.082, 9.519], [3.034, 5.487, 8.337], [4.238, 1.905, 12.916], [7.544, 6.204, 7.06], [1.586, 8.01, 10.751], [8.376, 9.32, 8.3], [5.346, 1.474, 11.887], [7.815, 3.104, 11.889], [3.107, 3.1, 7.446], [0.102, 6.146, 7.281], [7.594, 2.522, 5.887], [7.888, 10.376, 6.02], [9.321, 2.573, 12.088], [9.104, 5.886, 6.753], [1.35, 9.315, 8.482], [0.121, 2.828, 13.046], [9.708, 10.371, 10.248], [0.561, 5.592, 11.179], [2.081, 4.222, 7.981], [1.308, 1.248, 7.757], [0.946, 4.78, 6.974], [2.177, 1.953, 5.373], [1.329, 3.232, 12.019], [8.712, 1.345, 8.08], [6.779, 9.776, 11.116], [7.343, 9.203, 7.02], [6.665, 4.953, 6.479], [3.419, 8.303, 16.24], [1.139, 9.95, 5.893], [5.479, 10.342, 11.847], [3.977, 5.48, 9.657], [8.544, 0.18, 9.204], [5.803, 9.532, 7.412], [6.145, 2.661, 7.95], [0.892, 7.412, 6.632], [7.179, 6.339, 8.638], [7.667, 4.433, 12.828], [1.419, 3.729, 9.398], [9.509, 9.3, 11.474], [2.012, 0.276, 8.868], [4.918, 3.121, 5.635], [3.075, 5.033, 10.942], [10.025, 1.533, 5.791], [1.861, 0.252, 10.496], [1.762, 9.467, 11.542], [5.201, 4.465, 9.477], [3.613, 2.255, 6.146], [4.732, 6.892, 9.753], [8.046, 9.53, 12.128], [2.005, 9.677, 22.778], [9.011, 8.006, 23.908], [0.272, 5.569, 22.3], [10.082, 5.541, 16.447], [9.067, 2.673, 21.787], [0.171, 0.055, 15.291], [9.02, 4.58, 22.806], [4.256, 5.136, 17.755], [5.355, 7.622, 20.147], [7.262, 6.761, 24.036], [5.874, 1.516, 15.655], [7.435, 1.044, 21.521], [5.509, 1.614, 23.483], [1.944, 1.898, 19.737], [6.921, 6.213, 20.228], [9.436, 7.661, 18.723], [5.601, 4.077, 18.823], [7.215, 6.08, 16.646], [3.752, 0.278, 23.315], [7.253, 0.278, 23.327], [5.508, 8.014, 23.902], [5.316, 6.943, 18.212], [3.762, 3.61, 21.29], [5.581, 9.436, 14.915], [0.011, 8.778, 16.49], [3.764, 9.2, 24.618], [5.981, 1.787, 19.73], [9.012, 1.61, 23.498], [7.516, 0.301, 19.583], [0.25, 5.501, 18.414], [3.148, 0.256, 19.63], [3.772, 5.573, 22.298], [0.646, 6.143, 20.312], [2.01, 1.614, 23.48], [3.779, 8.887, 20.242], [2.0, 7.107, 22.102], [5.836, 7.477, 15.539], [3.811, 1.056, 21.42], [8.75, 2.344, 19.664], [7.502, 3.213, 17.41], [1.956, 2.695, 21.72], [5.522, 4.586, 22.795], [3.054, 3.896, 14.363], [0.251, 0.276, 23.326], [5.502, 7.106, 22.096], [3.761, 6.759, 24.039], [5.094, 2.072, 10.399], [0.257, 9.196, 24.627], [0.501, 0.823, 17.107], [5.556, 2.111, 17.689], [7.251, 9.199, 24.627], [4.124, 0.723, 18.08], [2.021, 4.584, 22.797], [0.262, 6.755, 24.045], [7.261, 3.685, 21.198], [7.276, 5.57, 22.298], [0.258, 3.704, 21.23], [4.196, 3.279, 16.73], [1.982, 6.157, 15.11], [5.51, 9.679, 22.766], [4.128, 2.172, 14.844], [1.572, 9.028, 14.727], [0.119, 1.737, 18.878], [7.575, 7.072, 18.356], [5.483, 2.639, 21.636], [2.007, 8.009, 23.907], [3.692, 6.249, 20.274], [1.402, 7.427, 18.094], [0.17, 1.246, 21.508], [9.014, 7.103, 22.1], [9.005, 9.673, 22.781], [2.12, 7.578, 20.066], [3.784, 5.668, 14.205], [6.944, 6.665, 14.037], [4.672, 5.726, 15.829], [8.302, 4.56, 15.723], [1.448, 9.53, 19.472], [3.47, 9.332, 14.388], [8.657, 0.046, 15.24], [0.2, 3.522, 18.15], [2.305, 5.112, 17.918], [4.195, 7.46, 13.985], [8.668, 5.196, 18.785], [1.758, 7.736, 16.101], [7.135, 8.58, 16.748], [10.49, 9.041, 18.265], [6.997, 0.55, 17.67], [6.983, 10.317, 15.917], [6.85, 8.89, 19.604], [6.782, 2.007, 12.461], [1.3, 4.126, 15.712], [9.422, 10.402, 19.044], [7.512, 3.858, 19.136], [5.114, 5.059, 13.055], [0.491, 1.559, 13.99]]}, "structure_after_r2SCAN": {"cell_angstrom": [10.5, 10.5, 30.0], "elements": "Si O Si O O O O Si Si Si O Si Si O O O O O Si O O O Si Si O O Si O O Si Si O Si O O O O O Si O O Si O O O O O Si Si O O O O Si Si O O O O O O Si Si O O O O Si O Si O O O Hf Hf O Hf Hf O Hf Hf O O O O O O O O O Hf Hf Hf O O O O O O O Hf Hf Hf Hf O O O O Hf O O O Hf O O Hf O O O O O Hf O O O O O Hf O O O O Hf O Hf Hf Hf Hf O O O O O Hf Ti O O Bi O Ti O O O O O Ti O Ti O Ti O O Bi O Ti O O", "tags": "11111001000011011001110101010110000100111000010100101100000111001011101122211121121121111122211112121112121211111212221211212212111211111211122111111111111111111111111", "positions_angstrom": [[6.341, 6.934, 9.914], [0.269, 9.583, 12.368], [1.528, 4.348, 10.884], [2.999, 0.463, 15.04], [7.212, 0.452, 10.058], [4.228, 0.771, 6.32], [3.615, 0.023, 8.674], [0.3, 6.973, 10.374], [8.544, 1.323, 6.436], [1.654, 8.799, 6.94], [7.317, 7.693, 6.417], [6.32, 3.353, 6.472], [6.529, 5.643, 12.761], [7.352, 3.333, 10.313], [10.498, 6.438, 8.861], [6.769, 6.226, 11.287], [9.486, 7.755, 10.915], [3.289, 8.769, 6.771], [4.272, 9.977, 7.289], [6.57, 8.499, 10.143], [10.227, 4.018, 14.008], [2.912, 9.486, 12.56], [1.027, 1.058, 6.151], [5.95, 3.066, 9.51], [3.034, 5.487, 8.337], [4.119, 1.826, 12.844], [7.544, 6.204, 7.06], [1.538, 8.001, 10.739], [8.376, 9.32, 8.3], [5.262, 1.432, 11.839], [7.732, 3.064, 11.875], [3.107, 3.1, 7.446], [0.102, 6.146, 7.281], [7.594, 2.522, 5.887], [7.888, 10.376, 6.02], [9.228, 2.508, 12.045], [9.104, 5.886, 6.753], [1.35, 9.315, 8.482], [0.032, 2.793, 12.978], [9.698, 10.357, 10.25], [0.509, 5.579, 11.179], [2.081, 4.222, 7.981], [1.308, 1.248, 7.757], [0.946, 4.78, 6.974], [2.177, 1.953, 5.373], [1.243, 3.197, 11.962], [8.712, 1.345, 8.08], [6.751, 9.763, 11.086], [7.343, 9.203, 7.02], [6.665, 4.953, 6.479], [3.288, 8.227, 16.175], [1.139, 9.95, 5.893], [5.434, 10.308, 11.795], [3.946, 5.478, 9.674], [8.544, 0.18, 9.204], [5.803, 9.532, 7.412], [6.145, 2.661, 7.95], [0.892, 7.412, 6.632], [7.179, 6.339, 8.638], [7.591, 4.392, 12.82], [1.402, 3.727, 9.381], [9.464, 9.282, 11.465], [2.012, 0.276, 8.868], [4.918, 3.121, 5.635], [3.018, 5.039, 10.946], [10.025, 1.533, 5.791], [1.831, 0.258, 10.489], [1.707, 9.463, 11.512], [5.155, 4.451, 9.491], [3.613, 2.255, 6.146], [4.714, 6.883, 9.773], [8.004, 9.518, 12.116], [1.803, 9.631, 22.637], [8.809, 7.96, 23.767], [0.07, 5.523, 22.158], [9.941, 5.553, 16.331], [8.866, 2.625, 21.651], [0.04, 0.005, 15.181], [8.819, 4.534, 22.664], [4.083, 5.085, 17.634], [5.163, 7.585, 20.003], [7.06, 6.715, 23.895], [5.706, 1.49, 15.543], [7.24, 0.994, 21.386], [5.308, 1.568, 23.341], [1.75, 1.867, 19.595], [6.727, 6.166, 20.106], [9.276, 7.608, 18.602], [5.424, 4.028, 18.706], [7.054, 6.018, 16.567], [3.55, 0.232, 23.174], [7.052, 0.232, 23.185], [5.307, 7.968, 23.76], [5.152, 6.906, 18.066], [3.563, 3.569, 21.155], [5.431, 9.389, 14.85], [-0.138, 8.745, 16.372], [3.562, 9.154, 24.477], [5.787, 1.729, 19.605], [8.81, 1.564, 23.357], [7.343, 0.252, 19.455], [0.072, 5.461, 18.298], [2.954, 0.221, 19.494], [3.57, 5.526, 22.157], [0.462, 6.104, 20.185], [1.809, 1.568, 23.339], [3.598, 8.857, 20.103], [1.798, 7.061, 21.96], [5.674, 7.423, 15.497], [3.606, 1.015, 21.284], [8.558, 2.29, 19.535], [7.337, 3.17, 17.294], [1.759, 2.652, 21.582], [5.32, 4.54, 22.654], [2.92, 3.865, 14.242], [0.049, 0.23, 23.184], [5.3, 7.06, 21.954], [3.56, 6.713, 23.898], [5.035, 2.037, 10.352], [0.055, 9.15, 24.485], [0.364, 0.807, 16.972], [5.374, 2.06, 17.574], [7.049, 9.153, 24.486], [3.937, 0.68, 17.954], [1.819, 4.538, 22.656], [0.06, 6.709, 23.904], [7.063, 3.637, 21.067], [7.075, 5.524, 22.157], [0.057, 3.655, 21.09], [3.995, 3.231, 16.635], [1.86, 6.109, 15.012], [5.309, 9.633, 22.625], [3.947, 2.112, 14.758], [1.453, 8.953, 14.637], [-0.066, 1.703, 18.732], [7.416, 7.028, 18.259], [5.284, 2.592, 21.498], [1.806, 7.963, 23.766], [3.501, 6.215, 20.136], [1.228, 7.392, 17.985], [-0.027, 1.197, 21.373], [8.813, 7.057, 21.959], [8.803, 9.627, 22.64], [1.932, 7.555, 19.952], [3.669, 5.61, 14.07], [6.831, 6.629, 14.008], [4.538, 5.651, 15.72], [8.179, 4.529, 15.629], [1.254, 9.505, 19.367], [3.354, 9.272, 14.344], [8.527, 0.018, 15.159], [-0.016, 3.482, 17.995], [2.128, 5.076, 17.79], [4.074, 7.409, 13.908], [8.497, 5.158, 18.676], [1.615, 7.675, 16.0], [7.012, 8.539, 16.647], [10.315, 8.996, 18.142], [6.8, 0.497, 17.558], [6.838, 10.269, 15.812], [6.675, 8.846, 19.496], [6.678, 1.987, 12.442], [1.178, 4.102, 15.624], [9.238, 10.368, 18.883], [7.332, 3.815, 19.011], [5.046, 5.023, 12.974], [0.405, 1.528, 13.92]]}, "run_times": ["melt and quench of 2 cells with the learned potential PET-MAD, 64 runs (167 atoms): 2,158 to 6,281 s each on 4 vCPUs (AMD EPYC, Intel Xeon).", "r²SCAN relaxation, 128 runs (167 atoms): 103 to 1,185 s each on 16 vCPUs (AMD EPYC, Intel Xeon).", "HSE06 single point, 4 runs (167 atoms): 488 to 725 s each on 16 vCPUs (AMD EPYC, Intel Xeon)."]}